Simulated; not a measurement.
{"formula": "Tl2P2S6", "space_group": "Immm", "property": "phonon spectrum", "method": {"name": "harmonic phonons by finite displacements in r²SCAN", "program": "The DFT code for the forces and phonopy 4.13 for the interpolation, with our own scripts for the force constants and sums", "known_error": "In our tests of r²SCAN on insulators without moments, the highest optical frequency at Γ, without any longitudinal shift, was typically 1.3% from the measured one (91 crystals) and the entropy at 298 K 1.2% (62), with nine in ten within about 6 and 4%, but one soft polar mode was 30% too low."}, "notes": ["The force constants are from frozen waves at 5 distinct wavevectors, on a superlattice that is at least 13 Å across.", "The LO–TO splitting is from Born charges and ε∞ found by perturbation theory with r²SCAN.", "The optical frequencies at Γ are without the shift of the longitudinal modes.", "The sums over the modes are given whether or not the crystal survives to each temperature, and leave out anharmonicity and thermal expansion.", "An instability between the calculated wavevectors could be missed, as could a weak one to a uniform strain.", "The Debye temperature is that of a Debye spectrum with the same mean frequency, and can lie far from the usual one, which rests on the sound waves.", "The dispersion's lines are in the reciprocal axes of the conventional cell, and run from Γ up to the wave that doubles the primitive cell. A point with * is interpolated, which is least sure for the lowest branches, and can make a real mode imaginary. At ζ = 0 the longitudinal modes have their shift for that direction.", "Wavevectors q are in the reciprocal axes of the conventional cell.", "The vibrations are calculated without spin–orbit coupling, which can shift them with such heavy atoms.", "The remaining notes are on the crystal's structure and ground state.", "The gap in r²SCAN is typically 20 to 30% too narrow, by our tests."], "values": {"has_imaginary_modes": false, "highest_frequency_cm-1": 669, "optical_frequencies_at_gamma_cm-1": [20, 27, 35, 39, 41, 44, 47, 68, 69, 89, 111, 157, 168, 187, 196, 225, 246, 248, 307, 343, 387, 415, 526, 532, 600, 644, 648], "highest_longitudinal_frequency_at_gamma_cm-1": 669, "frequencies_at_zone_boundary_cm-1": {"q = (0, 1/2, 1/2)": [17, 23, 27, 33, 38, 41, 42, 52, 53, 65, 81, 81, 82, 124, 164, 164, 190, 199, 233, 244, 249, 306, 343, 390, 414, 518, 553, 603, 638, 644], "q = (0, 0, 1)": [20, 24, 25, 28, 35, 54, 56, 57, 64, 69, 76, 82, 86, 140, 159, 179, 196, 196, 232, 243, 250, 311, 342, 387, 413, 515, 544, 611, 628, 647], "q = (1/2, 0, 1/2)": [22, 25, 27, 28, 43, 44, 58, 61, 65, 67, 73, 87, 89, 125, 156, 170, 188, 204, 224, 247, 251, 302, 342, 385, 413, 517, 539, 600, 650, 655], "q = (1/2, 1/2, 0)": [24, 29, 30, 30, 33, 44, 57, 60, 64, 73, 78, 80, 86, 128, 159, 172, 189, 201, 221, 247, 251, 303, 342, 383, 413, 518, 531, 601, 642, 656]}, "dispersion_cm-1": {"(ζ, 0, 0)": {"ζ = 0": [0, 0, 0, 20, 27, 39, 41, 44, 47, 65, 68, 74, 89, 111, 157, 168, 187, 196, 225, 246, 249, 307, 343, 387, 415, 526, 532, 600, 648, 669], "ζ = 1/2*": [20, 27, 28, 28, 36, 48, 57, 63, 67, 72, 73, 79, 83, 128, 163, 167, 192, 199, 223, 247, 250, 305, 342, 382, 414, 517, 533, 603, 644, 660], "ζ = 1": [20, 24, 25, 28, 35, 54, 56, 57, 64, 69, 76, 82, 86, 140, 159, 179, 196, 196, 232, 243, 250, 311, 342, 387, 413, 515, 544, 611, 628, 647]}, "(0, ζ, 0)": {"ζ = 0": [0, 0, 0, 20, 27, 35, 39, 44, 47, 68, 69, 72, 89, 111, 157, 168, 191, 196, 225, 246, 248, 307, 343, 387, 415, 530, 532, 600, 644, 648], "ζ = 1/2*": [12, 18, 24, 32, 34, 43, 48, 48, 64, 68, 72, 78, 82, 127, 164, 167, 195, 196, 225, 246, 247, 308, 342, 389, 414, 522, 537, 604, 636, 644], "ζ = 1": [20, 24, 25, 28, 35, 54, 56, 57, 64, 69, 76, 82, 86, 140, 159, 179, 196, 196, 232, 243, 250, 311, 342, 387, 413, 515, 544, 611, 628, 647]}, "(0, 0, ζ)": {"ζ = 0": [0, 0, 0, 20, 27, 35, 39, 41, 44, 68, 69, 75, 89, 111, 157, 168, 187, 196, 233, 246, 248, 307, 343, 400, 415, 526, 575, 600, 644, 648], "ζ = 1/2*": [19, 20, 21, 25, 39, 41, 47, 51, 54, 66, 76, 77, 86, 125, 164, 164, 190, 199, 236, 243, 248, 306, 343, 393, 414, 521, 557, 610, 636, 649], "ζ = 1": [20, 24, 25, 28, 35, 54, 56, 57, 64, 69, 76, 82, 86, 140, 159, 179, 196, 196, 232, 243, 250, 311, 342, 387, 413, 515, 544, 611, 628, 647]}}, "density_of_states": {"bin_width_cm-1": 40, "percent_of_modes": [17, 22, 5, 5, 10, 5, 7, 3, 3, 3, 3, 0, 3, 4, 0, 4, 5]}, "mean_frequency_cm-1": 221, "mean_frequency_by_element_cm-1": {"Tl": 33, "P": 397, "S": 225}, "debye_temperature_of_the_mean_frequency_K": 424, "widest_gap_cm-1": 100, "branch_groups": [{"branches": 13, "range_cm-1": [0, 89], "kinetic_energy_percent": {"Tl": 46, "S": 46}}, {"branches": 1, "range_cm-1": [111, 140], "kinetic_energy_percent": {"S": 100}}, {"branches": 2, "range_cm-1": [156, 179], "kinetic_energy_percent": {"S": 96}}, {"branches": 2, "range_cm-1": [187, 206], "kinetic_energy_percent": {"S": 82, "P": 18}}, {"branches": 1, "range_cm-1": [221, 236], "kinetic_energy_percent": {"S": 88, "P": 12}}, {"branches": 2, "range_cm-1": [242, 251], "kinetic_energy_percent": {"S": 78, "P": 22}}, {"branches": 1, "range_cm-1": [302, 311], "kinetic_energy_percent": {"S": 70, "P": 30}}, {"branches": 1, "range_cm-1": [342, 343], "kinetic_energy_percent": {"P": 54, "S": 46}}, {"branches": 1, "range_cm-1": [382, 400], "kinetic_energy_percent": {"S": 83, "P": 17}}, {"branches": 1, "range_cm-1": [413, 415], "kinetic_energy_percent": {"S": 97}}, {"branches": 2, "range_cm-1": [515, 575], "kinetic_energy_percent": {"P": 55, "S": 45}}, {"branches": 1, "range_cm-1": [599, 611], "kinetic_energy_percent": {"P": 61, "S": 39}}, {"branches": 2, "range_cm-1": [628, 669], "kinetic_energy_percent": {"P": 61, "S": 39}}], "zero_point_energy_meV_per_atom": 41.1, "vibrational_free_energy_meV_per_atom": {"50 K": 39, "100 K": 32, "200 K": 7, "298 K": -27, "600 K": -172, "1000 K": -423}, "vibrational_entropy_J_per_K_mol_atoms": {"50 K": 9.2, "100 K": 17.6, "200 K": 29.4, "298 K": 37.6, "600 K": 53.7, "1000 K": 66.1}, "isochoric_heat_capacity_J_per_K_mol_atoms": {"50 K": 9.9, "100 K": 14.5, "200 K": 19.4, "298 K": 21.7, "600 K": 24.0, "1000 K": 24.6}, "isochoric_specific_heat_at_298_K_J_per_g_K": 0.327, "mean_on_site_force_constant_N_per_m": {"Tl": 16, "P": 370, "S": 150}, "rms_displacement_along_one_axis_at_298_K_Å": {"Tl": 0.219, "P": 0.138, "S": 0.169}, "rms_displacement_along_one_axis_at_0_K_Å": {"Tl": 0.054, "P": 0.053, "S": 0.066}, "rms_displacement_by_axis_at_298_K_Å": {"Tl": {"a": 0.245, "b": 0.194, "c": 0.214}, "P": {"a": 0.143, "b": 0.147, "c": 0.122}, "S": {"a": 0.174, "b": 0.173, "c": 0.158}}}, "structure": {"cell": {"a": 6.982, "b": 8.075, "c": 9.08}, "sites": [["Tl", "4g", 0, 0.2592, 0], ["P", "4i", 0, 0, 0.3374], ["S", "4h", 0, 0.1927, 0.5], ["S", "8m", 0.2406, 0, 0.2227]], "relaxed_in": "r²SCAN", "starting_structure": "a measured one from the Crystallography Open Database"}, "ground_state": {"method": "r²SCAN", "program": "dft", "energy_above_hull_meV_per_atom": 0, "magnetic_order": "none"}, "notes_on_the_results": {"notes": ["The zone's boundary is listed only where a wave doubles the cell. The softest mode there has 89% of its kinetic energy on Tl, and moves the atoms mostly along a. Tl moves furthest."]}, "run_times": {"this_property": ["r²SCAN single point (10 atoms, 128 k-points): 15 s on 4 vCPUs (AMD EPYC).", "r²SCAN single point, 42 runs: from 7 s (10 atoms, 128 k-points) to 18 s (20 atoms, 64 k-points) on 16 vCPUs (AMD EPYC), summing to 9.1 min.", "r²SCAN DFPT permittivity and Born charges with their ground state (10 atoms, 72 k-points, 180-point k-mesh for the density and further k-points of its own for the field's response): 21 s on 16 vCPUs (AMD EPYC).", "phonopy, phonon spectrum and thermal properties from given force constants (10 atoms): 3 s on 4 vCPUs (AMD EPYC).", "phonopy, phonon density of states from given force constants (10 atoms): 4 s on 4 vCPUs (AMD EPYC).", "phonopy, phonon dispersion from given force constants (10 atoms): 1 s on 4 vCPUs (AMD EPYC).", "Together these used 2.5 vCPU-hours."]}}